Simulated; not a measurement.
{"formula": "Sr2MgAu", "space_group": "Amm2", "property": "electric field gradients and quadrupole couplings", "method": {"name": "r²SCAN", "program": "dft", "known_error": "These runs use's own PAW data, which differ from the ground state's."}, "notes": ["The gradients are for atoms at rest. Vzz is the tensor's principal value of largest size. A coupling is the size of eQVzz/h, for the isotope's tabulated quadrupole moment Q (Stone, IAEA, INDC(NDS)-0833, 2021). A site's number counts its element's sites in the structure's order.", "Spin–orbit coupling is left out, which can move the gradients at and beside Au. In our tests it moved some heavy elements' by next to nothing, and Bi's in Bi₂Se₃ by over half."], "caution": "Some of these results are doubtful; see the notes after them.", "values": {"sites": {"Sr1": {"Vzz_1e21_V_per_m2": -2.58, "asymmetry": 0.68, "isotope": "87Sr", "quadrupole_coupling_size_MHz": 19.0, "highest_NQR_line_MHz": 3.05}, "Sr2": {"Vzz_1e21_V_per_m2": 0.72, "asymmetry": 0.32, "isotope": "87Sr", "quadrupole_coupling_size_MHz": 5.32, "highest_NQR_line_MHz": 0.879}, "Mg": {"Vzz_1e21_V_per_m2": 1.16, "asymmetry": 0.82, "isotope": "25Mg", "quadrupole_coupling_size_MHz": 5.6, "highest_NQR_line_MHz": 1.53}, "Au": {"Vzz_1e21_V_per_m2": 10.3, "asymmetry": 0.43, "Vzz_axis": "along b", "isotope": "197Au", "quadrupole_coupling_size_MHz": 136, "highest_NQR_line_MHz": 70.0}}}, "structure": {"cell": {"a": 4.619, "b": 4.782, "c": 12.22}, "sites": [["Sr", "2a", 0, 0, 0], ["Sr", "2b", 0.5, 0, 0.2912], ["Mg", "2a", 0, 0, 0.6981], ["Au", "2b", 0.5, 0, 0.5783]], "relaxed_in": "r²SCAN", "starting_structure": "a calculated one from the Alexandria database"}, "ground_state": {"method": "r²SCAN", "program": "dft", "energy_above_hull_meV_per_atom": 66, "magnetic_order": "none"}, "notes_on_the_results": {"notes": ["By Löwdin's projections in the DFT code, Au's d orbitals hold 9.75 electrons, and dxy + dx²−y² − (dxz + dyz)/2 − dz² is 0.00, with z along the axis of Vzz. These counts move charge from anions to cations, so they compare only between sites with like neighbours, and to about 0.03 electron. A positive imbalance makes Vzz more positive, but uneven p orbitals, which aren't counted, often outweigh it.", "The gradient at Au is less sure than the known error says. Those of linear gold(I) were 11 to 38% too small, and those of square-planar gold(III) up to 1.9 mm/s off, most of all where the measured one is near zero.", "At Sr1, Sr2 and Mg, a coarser mesh of k-points may change the gradient by up to a quarter, or by 0.04 × 10²¹ V/m² where it is small.", "Where the asymmetry is near 1, Vzz's sign and axis say little."]}, "run_times": {"this_property": ["r²SCAN single point with electric field gradients (4 atoms, 7,776 k-points): 2.0 min on 4 vCPUs (Intel Xeon).", "r²SCAN single point with electric field gradients on a coarser k-mesh as a check (4 atoms, 2,880 k-points): 79 s on 4 vCPUs (Intel Xeon).", "r²SCAN single point (4 atoms, 1,600 k-points): 41 s on 4 vCPUs (AMD EPYC).", "Together these used 16 vCPU-minutes."]}}